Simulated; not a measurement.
{"formula": "SrSn2Bi", "space_group": "P4/mmm", "property": "optical response and colour of a metal", "method": {"name": "r²SCAN+rVV10", "program": "dft", "known_error": "In our tests on 21 metals, its reflectance near 633 nm missed the measured one by 4 percentage points in the median, but by 19 to 28 in copper, TiN and AuAl₂, and in an earlier test by 38 in VN."}, "notes": ["The spectrum is that of independent particles, without local fields or spin–orbit coupling. The free electrons' damping isn't calculated, but taken as 0.1 eV. The transitions between bands are smeared by 0.1 eV, and their lifetimes, which would smooth peaks and dips, are left out.", "A reflectance is a flat surface's at normal incidence, and the colour is that of its mirror reflection in daylight. They and ε are means over polarisations. The film is free-standing and has that mean ε, and the sunlight is AM1.5G. The sphere is far smaller than the wavelength, and a value for a range is a mean over photon energy.", "The lowest plasmon is taken as the first energy at which ε₁ rises through zero with an ε₂ under 2, or under 5 if that zero is sharp. The strongest peak of energy loss can lie far higher. Over 8 eV ε₁ often grazes zero, so the plasmon can be many eV wide, and another zero could have counted. Its energy hasn't been tested against measurement."], "structure": {"cell": {"a": 4.809, "c": 5.078}, "sites": [["Sr", "1a", 0, 0, 0], ["Sn", "2e", 0, 0.5, 0.5], ["Bi", "1c", 0.5, 0.5, 0]], "relaxed_in": "r²SCAN+rVV10", "starting_structure": "a calculated one from the Alexandria database"}, "values": {"unscreened_plasma_energy_of_free_electrons_eV": 7.01, "least_unscreened_plasma_energy_over_polarisations_eV": 6.38, "polarisation_of_plasmon_and_onset": "along c", "lowest_plasmon_eV": 12.5, "interband_onset_eV": null, "reflectance_percent": {"450 nm": 76, "550 nm": 80, "633 nm": 80, "650 nm": 80}, "permittivity_at_633_nm": {"ε1": -24, "ε2": 18}, "interband_ε2": {"0.5 eV": 70, "0.75 eV": 66, "1 eV": 55, "1.25 eV": 38, "1.5 eV": 31, "2 eV": 16, "3 eV": 6.4, "5 eV": 4.9}, "plasmonic_quality_−ε1/ε2_at_633_nm": 1.3, "colour_CIELAB": {"L*": 91, "a*": -1, "b*": 2, "C*": 2}, "sunlight_absorbed_by_an_opaque_piece_percent": 20, "daylight_through_a_10_nm_film_percent": 22, "width_of_hyperbolic_range_eV": 0.0, "absorption_of_a_small_sphere_in_water_um2_per_um3": {"400 to 700 nm": 13, "700 to 1350 nm": 2.2}, "mean_interband_ε2_from_800_to_2500_nm": 51}, "ground_state": {"method": "r²SCAN+rVV10", "program": "dft", "energy_above_hull_meV_per_atom": 78, "magnetic_order": "none"}, "notes_on_the_results": {"notes": ["The free electrons' plasma energy is 7.01 eV (6.4 across c and 8.1 along c). The plasmon is given for light polarised along c, where the crystal conducts best. With the transitions between bands, the lowest plasmon lies at 12.50 eV, where that polarisation's ε₁ rises through zero and ε₂, with the free electrons' part, is 0.36.", "For light polarised along c, the ε₂ of the transitions between bands is already over 1 at 0.3 eV, the lowest energy that is looked at, so no onset is given. A clear window, in which it stays under 1 just above the plasmon, is looked for only where the plasmon lies under 5 eV.", "The absorption of a small sphere of it in water has no strong, clear peak between 0.5 and 5 eV, but rises to 104 μm² per μm³ by 5 eV. The sphere's plasmon needs ε₁ near −3.5 and a small ε₂."]}, "run_times": {"this_property": ["r²SCAN+rVV10 single point with independent-particle optics (4 atoms, 490 k-points, 245-point k-mesh for the optics, 67 bands, k·p interpolation between the k-points): 37 s on 4 vCPUs (AMD EPYC)."]}}